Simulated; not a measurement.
{"formula": "LaAlO3", "space_group": "R-3c", "property": "a dopant's or impurity's charge states, levels and formation energy", "of": {"defect": "Ga on Al's site"}, "series": ["Guests on Al's site in LaAlO3 (R-3c)", "Ga on Al's site in different crystals"], "results": {"r²SCAN": {"method": {"name": "r²SCAN supercell at one k-point, searched from several starting structures in PBEsol, corrected for its size, and set against HSE06's band edges", "program": "VASP 6.6.1 for the supercells and the alignment of the band edges, and our DFT code for the host's permittivities, gap in HSE06 and competing phases, with our own scripts for the search, the relaxations and the size correction", "known_error": "As it's run here, against 16 measured levels of s and p elements on a site (12 in Si or Ge), this method was 0.09 eV off on average, or 7% of the gap (34% at worst), where guessing mid-gap is 31% off. That passed our mark. It gave no value for 2 more. The tests of the method as it's run here weren't blind: the calculation, and our rules for which values count, were refined after results on those cases had been seen, though nothing was fitted to them. Formation energies were checked only for 8 interstitial 3d metals in Si, and were 0.43 eV (16%) from measured ones on average, and mostly too low.", "formation_energies": "They are VASP's, all lowered by 0.12 eV, which is our DFT code's difference from it on single points at a charge of 0, each with its own elements. That is because VASP's PAW files here are lighter."}, "values": {"host_band_gap_in_HSE06_eV": 5.32, "stable_charges": [0], "transition_levels": [], "formation_energy_with_fermi_level_at_valence_band_top_eV": {"0": 0.12}, "formation_energy_with_fermi_level_in_mid_gap_eV": 0.12, "growth_for_these_energies": {"favours_the_defect": "most", "chemical_potentials_from_elements_at_0_K_eV": {"Ga": 0.0, "Al": -3.25}, "in_equilibrium_with": ["solid LaGaO₃ from the Materials Project"]}}, "bader_charges": {"method": "Bader's partition of r²SCAN's density in our DFT code, on VASP's structures and spins, in units of e. They are usually much smaller than formal charges.", "by_the_cell's_charge": {"0": {"guest": 2.03, "atom_that_it_replaces": 2.6, "nearest_neighbours": [{"element": "O", "count": 6, "mean_charge": -1.49, "in_the_perfect_crystal": -1.58}]}}}, "second_code": {"method": "Our DFT code repeated the stable states in r²SCAN as single points on VASP's structures and spins, with its own PAW files and its own energies of the elements. It then searched each for a lower electronic state, with the spin free and the atoms held. The structures, the band edges, any change in a larger supercell and any hydrogen-like estimate are taken from the first calculation, so those aren't checked. For a localised carrier only the closed shell at its structure was repeated, since its energy is taken from that.", "formation_energy_from_the_elements_in_mid_gap": {"VASP_eV": 3.49, "dft_eV": 3.37, "difference_as_percent": -3.3}, "search_by_charge": {"0": "It found no state more than 0.05 eV lower."}}}, "HSE06": {"method": {"name": "HSE06 supercell at one k-point, with the atoms relaxed from where r²SCAN left them after a search in PBEsol, and corrected for its size", "program": "Our DFT code, after the semilocal runs in VASP 6.6.1, with our own scripts for the search, the relaxations and the size correction", "known_error": "As it's run here, against 18 measured levels of s and p elements on a site (13 in Si or Ge), this method was 0.08 eV off on average, or 9% of the gap (36% at worst), and mostly too high, where guessing mid-gap is 32% off. That passed our mark. The tests of the method as it's run here weren't blind: the calculation, and our rules for which values count, were refined after results on those cases had been seen, though nothing was fitted to them."}, "values": {"stable_charges": null, "transition_levels": null}}, "DD-RSH-CAM": {"method": {"name": "DD-RSH-CAM supercell at one k-point, with the atoms relaxed from where r²SCAN left them after a search in PBEsol, and corrected for its size", "program": "Our DFT code, after the semilocal runs in VASP 6.6.1, with our own scripts for the search, the relaxations and the size correction", "known_error": "As it's run here, against 16 measured levels of s and p elements on a site (13 in Si or Ge), this method was 0.10 eV off on average, or 10% of the gap (42% at worst), and mostly too high, where guessing mid-gap is 31% off. That passed our mark. It gave no value for 2 more. The tests of the method as it's run here weren't blind: the calculation, and our rules for which values count, were refined after results on those cases had been seen, though nothing was fitted to them."}, "values": {"host_band_gap_eV": 6.42, "stable_charges": [0], "further_charges_may_be_stable": true, "transition_levels": []}}}, "agreement": "The functionals r²SCAN and DD-RSH-CAM agree that this defect stays neutral, with no donor or acceptor level. Further charges may be stable in DD-RSH-CAM. The defect has no settled list of charges in HSE06. Levels that aren't settled in HSE06 are left out of this comparison, and may differ more. These results aren't independent: the hybrids start from r²SCAN's structures and spins, or from each other's, and try no other charge, and r²SCAN takes HSE06's band edges.", "formation_energy_from_the_elements_in_mid_gap": {"about": "The guest comes from its element at 0 K, and any atom that it replaces returns to its own, so no compound limits their chemical potentials. The Fermi level is in the middle of HSE06's gap, and each method has its own lowest charge there. The elements have r²SCAN's structures and magnetic orders in each method, but for weak moments and moves worth under 0.05 eV, and any change that r²SCAN found in a larger supercell is added in each. Unless it's noted otherwise, the r²SCAN and rev-vdW-DF2 values are VASP's, shifted by our DFT code's difference from it on single points in r²SCAN. The HSE06 value comes from the same code and supercells as its levels, with no dispersion forces. The rev-vdW-DF2 value comes from single points in VASP on r²SCAN's structures and spins, at each charge within 0.5 eV of the lowest in r²SCAN. HSE06's and rev-vdW-DF2's formation energies haven't been checked against measurements.", "r²SCAN": {"program": "VASP, shifted towards our DFT code", "charge": 0, "energy_eV": 3.37}, "HSE06": {"no_value": "It isn't settled in this method."}, "rev-vdW-DF2": {"program": "VASP, shifted towards our DFT code", "charge": 0, "energy_eV": 3.44}, "agreement": {"on_the_sign": "they agree", "spread_eV": 0.07, "spread_as_percent_of_the_mean_size": 2}}, "explaining_quantities": {"about": "These are for the first supercell, and the charges that came out stable, except those whose energy is only an estimate. Each functional relaxes from the last one's structure, and stops once it's predicted to gain under 8 meV more (16 in r²SCAN, after its first step), so distances may be a few hundredths of an Å off its own minimum, or still the last one's. One k-point can split bonds that should be equal, by as much as 6% for a soft centre in a narrow gap, and so a splitting of that size doesn't show a real distortion. A guest's move off its site may be false too. Orbitals are Kohn–Sham ones at the supercell's one k-point, which misses the band edges, and count from that functional's own valence-band top with no correction for the cell's charge, so they aren't transition levels. The nearest atoms needn't all be bonded.", "host_band_edges_on_r²SCAN's_structure_with_the_mean_potentials_aligned": {"r²SCAN": {"valence_band_top_eV": 0.0, "conduction_band_bottom_eV": 4.39}, "HSE06": {"valence_band_top_eV": -0.78, "conduction_band_bottom_eV": 4.54}}, "host_static_permittivity_in_r²SCAN_principal_values": [26.1, 26.1, 29.2], "r²SCAN": {"moments_and_shares": "within VASP's atomic spheres", "nearest_atoms_of_the_replaced_atom_Å": {"O": [1.9, 1.9, 1.9, 1.9, 1.9, 1.9]}, "by_charge": {"+1": {"is_settled": false, "nearest_atoms_Å": {"O": [1.94, 1.94, 1.94, 1.95, 1.96, 2.0]}, "guest_off_its_site_Å": 0.02, "largest_move_of_a_host_atom_Å": 0.12, "percent_of_the_trapped_carrier_on_the_guest": 1}, "0": {"nearest_atoms_Å": {"O": [1.95, 1.95, 1.95, 1.95, 1.95, 1.96]}, "guest_off_its_site_Å": 0.0, "largest_move_of_a_host_atom_Å": 0.08, "the_cell's_moment_μB": 0, "highest_filled_orbital": {"eV": -0.09, "percent_on_the_guest": 0}, "lowest_empty_orbital": {"eV": 4.73, "percent_on_the_guest": 0}}}}, "HSE06": {"moments_and_shares": "Hirshfeld's and Voronoi's, in our DFT code", "nearest_atoms_of_the_replaced_atom_Å": {"O": [1.9, 1.9, 1.91, 1.91, 1.91, 1.91]}, "by_charge": {"+2": {"is_settled": false, "nearest_atoms_Å": {"O": [1.81, 1.82, 1.91, 1.95, 1.95, 2.11]}, "guest_off_its_site_Å": 0.28, "largest_move_of_a_host_atom_Å": 1.1, "the_cell's_moment_μB": 0, "highest_filled_orbital": {"eV": -0.11, "percent_on_the_guest": 0}, "lowest_empty_orbital": {"eV": 4.95, "percent_on_the_guest": 1}}, "0": {"is_settled": false, "nearest_atoms_Å": {"O": [1.95, 1.95, 1.95, 1.95, 1.96, 1.96]}, "guest_off_its_site_Å": 0.0, "largest_move_of_a_host_atom_Å": 0.08, "the_cell's_moment_μB": 0, "highest_filled_orbital": {"eV": -0.1, "percent_on_the_guest": 0}, "lowest_empty_orbital": {"eV": 5.91, "percent_on_the_guest": 0}}}}, "DD-RSH-CAM": {"moments_and_shares": "Hirshfeld's and Voronoi's, in our DFT code", "nearest_atoms_of_the_replaced_atom_Å": {"O": [1.9, 1.9, 1.9, 1.9, 1.91, 1.91]}, "by_charge": {"+2": {"is_settled": false, "nearest_atoms_Å": {"O": [1.82, 1.83, 1.9, 1.95, 1.95, 2.13]}, "guest_off_its_site_Å": 0.28, "largest_move_of_a_host_atom_Å": 1.17, "the_cell's_moment_μB": 0, "highest_filled_orbital": {"eV": -0.11, "percent_on_the_guest": 0}, "lowest_empty_orbital": {"eV": 6.38, "percent_on_the_guest": 1}}, "0": {"nearest_atoms_Å": {"O": [1.95, 1.95, 1.95, 1.95, 1.96, 1.96]}, "guest_off_its_site_Å": 0.0, "largest_move_of_a_host_atom_Å": 0.08, "the_cell's_moment_μB": 0, "highest_filled_orbital": {"eV": -0.11, "percent_on_the_guest": 0}, "lowest_empty_orbital": {"eV": 6.93, "percent_on_the_guest": 0}}}}}, "structure": {"host": {"relaxed_in": "r²SCAN", "relaxed_by": "our DFT code", "cell": {"a": 5.369, "c": 13.111}, "sites": [["La", "6a", 0, 0, 0.25], ["Al", "6b", 0, 0, 0], ["O", "18e", 0.47, 0, 0.25]], "starting_structure": "a measured one from the Crystallography Open Database"}, "defect_in_r²SCAN": {"supercell_vectors_Å": [[-5.369, 3.1, 8.74], [-5.369, -3.1, -8.74], [0.0, -6.199, 8.74]], "the_16_nearest_atoms_from_the_guest_by_charge_Å": {"+1, not settled": [["O", -1.29, 0.93, -1.11], ["O", -1.45, -0.63, 1.13], ["O", 1.46, 0.57, -1.15], ["O", 0.21, 1.6, 1.08], ["O", 1.29, -0.93, 1.15], ["O", -0.25, -1.63, -1.14], ["La", -2.68, 1.56, 1.08], ["La", 0.02, 0.01, -3.29], ["La", 0.0, 3.11, -1.09], ["La", -0.01, -0.01, 3.3], ["La", 2.7, 1.55, 1.09], ["La", -2.75, -1.55, -1.06], ["La", 0.0, -3.14, 1.11], ["La", 2.73, -1.58, -1.09], ["Al", 0.01, 3.1, 2.19], ["Al", -2.69, 1.55, -2.19]], "0": [["O", -1.29, 0.96, -1.11], ["O", 1.29, -0.96, 1.11], ["O", 1.46, 0.6, -1.15], ["O", -1.46, -0.59, 1.15], ["O", -0.23, -1.6, -1.09], ["O", 0.23, 1.61, 1.09], ["La", 0.0, 0.0, -3.28], ["La", 0.0, 0.0, 3.28], ["La", 0.0, -3.11, 1.09], ["La", -2.7, -1.55, -1.09], ["La", -2.7, 1.56, 1.09], ["La", 2.7, -1.56, -1.09], ["La", 0.0, 3.12, -1.1], ["La", 2.7, 1.55, 1.09], ["Al", 0.0, -3.11, -2.19], ["Al", -2.7, -1.55, 2.2]]}}}, "notes": {"on all the methods": ["Charges from +2 to −2 were calculated, in a supercell of 80 atoms whose images lie 10.7 Å apart. There, at one mean-value k-point, away from Γ, VASP relaxed 22 defect structures with PBEsol, and then, with r²SCAN, the best at each charge that the defect held. A relaxation stops, often at its first step in the second functional, once it is predicted to gain under 4 meV more in the first or 8 meV in the second (16 after its first step), and that gain is counted. One that runs out of steps may have up to 50 meV left. The size correction (after Kumagai and Oba) uses a static permittivity of 26 to 29 by axis. Of the structures in PBEsol, 4 began from random distortions, at a charge of 0. Where PBEsol left other forms near the best there, the lowest few were relaxed in r²SCAN too. That stage found no clearly lower state that is counted.", "With r²SCAN, VASP also ran the states that are stable or nearly so in a larger supercell, of 200 atoms whose images lie 14.2 Å apart, but not every run there finished and came to rest. So they all keep the first cell's energies.", "An electron that might trap itself beside it wasn't sought.", "Every value leaves out spin–orbit coupling, which in r²SCAN hardly changes the host's gap.", "The host was relaxed with its symmetry kept. On a coarser k-mesh that both codes took, VASP's gap with the supercell's PAW files differs from our DFT code's in HSE06 by +0.005 eV (+0.1%), and in DD-RSH-CAM by +0.012 eV (+0.2%).", "DD-RSH-CAM's share of exact exchange comes from the electronic permittivity in r²SCAN, and wasn't made self-consistent. Fitted to the screening in the random-phase approximation on r²SCAN's bands, its inverse range is 1.53 Å⁻¹.", "The search can still miss a lower structure. In 91 settled defects of a random sample, twelve further random starting structures at each charge that they held lowered the least energy at some Fermi level by over 0.1 eV in 11, in r²SCAN's first supercell. The median of those falls was 0.4 eV (17% of the gap), and the largest 1.9 eV. Counting unstable charges too, 27 of 424 states fell by over 0.1 eV. This record's values include no such further random structures.", "To scale any error here, 0.1 eV is 1.9% of this crystal's gap in HSE06. The tests and other runs of ours that the methods' notes cite mostly used earlier builds of the programs."], "on r²SCAN": ["Aligned by the mean electrostatic potential, HSE06's valence-band top lies 0.78 eV below r²SCAN's, and its conduction-band bottom 0.14 eV above r²SCAN's, whose gap is 4.39 eV with the supercell's settings. Unless it is said below, a deep level stays put while those edges move, so its depth changes by that edge's shift.", "At a charge of 0, it has 6 O at 1.95 Å, where Al had 6 O at 1.90 Å. At a charge of +1 the defect has the localised hole. 40% of its orbital is on one O, with 30% in all on two more O nearby. The first O's 2 bonds to Al, of 1.90 Å, lengthen by 0.04 Å, and its 4 bonds to La, of 2.53 to 2.84 Å, lengthen by between 0.00 and 0.09 Å. Farther out, one O at 2.67 Å moves most, by 0.12 Å.", "At a charge of +2 it or the atoms near it can rearrange, but the best such structure that was found misses being stable by 0.61 eV where it comes nearest: it has 6 O at 1.83 to 2.08 Å, where Al had 6 O at 1.90 Å, and lies 0.3 Å off the site, and one O atom has moved 1.0 Å off its site, and two O have formed a bond of 1.55 Å.", "The following capture's numbers are only for information, and aren't settled, since the energy of one of its two charges isn't. At a charge of +1 the defect can capture an electron from the conduction-band bottom, which frees 4.95 eV. The atoms then move, by 1.8 amu^½ Å in mass-weighted distance, and give 0.76 eV to phonons, so the emission peaks at 4.19 eV. Of that relaxation, 0.37 eV is the correction for the cell's size, mostly for the ions' polarisation beyond it. The motion and its forces are only those within the cell. By the forces that set off that motion, the phonons' mean energy is 61 meV, and so the Huang–Rhys factor is 13. That makes the band 0.50 eV wide at half its height in the cold, and 0.56 eV at 300 K. The two states' parabolas cross 5.8 eV up, which is the classical barrier to capture without light. Any error in HSE06's gap passes into these energies.", "Much of the conduction-band bottom lies on La, whose 4f levels r²SCAN misplaces, so the defect's levels are less sure than usual.", "A hole traps itself beside it by 0.37 eV, and in the perfect crystal by 0.36 eV, so the defect hardly binds it, and the energy and levels at a charge of +1 aren't counted.", "These numbers aren't settled, and are only for information. With the Fermi level at the valence-band top, the formation energy came out at 0.36 eV at a charge of +2 and −0.25 eV at +1. A localised carrier's energy is from an orbital of the distorted cell without it, and moves with its band edge from r²SCAN to HSE06. Counted from the valence-band top, the runs put the level (+1/0) at 0.37 eV.", "O₂ is taken as no richer than at 1000 K and 1 bar, and all else is at 0 K.", "HSE06 often makes so wide a gap too narrow, by a few tenths of an eV or, in the widest, by over 2 eV, so levels may lie further from one edge or both than is given, and one just inside the true gap may be missed. The edges' error also passes into the formation energies of charged states, and of those with a shallow or localised carrier.", "The chemical potentials rest on energies at 0 K in r²SCAN, by our DFT code, of the elements, the host and any competing phases, each relaxed within its symmetry and searched for lower magnetic states in small cells. Those phases were picked from lists of known and predicted crystals by earlier calculations and learned potentials' estimates, so one may have been missed. Unmeasured cells that seem to be only the host with a little of the guest weren't counted.", "The formation energy depends only on the difference between the two chemical potentials, and other pairs may give the same.", "Only the nearest neighbours are listed, so longer bonds may be left out."], "on HSE06": ["Our DFT code then relaxed the perfect cell and three of the defect's structures in HSE06, on the same lattice. The perfect cell's atoms moved by up to 0.03 Å, which gained 0.03 eV, and the defect's structures were given the same moves beforehand. The valence-band top and the gap of 5.48 eV are HSE06's by our DFT code for the crystal's own cell, whose atoms were relaxed likewise, but on a k-mesh and with its symmetry kept. That widened the gap by 0.16 eV.", "At each structure's end our DFT code searched for a lower electronic state, with the net spin free. The atoms were held in that search, so it can miss a state that is lower only once they have moved. For the states that count it found none more than 0.03 eV lower.", "Its levels in HSE06 aren't settled, since the study in r²SCAN, with self-interaction taken out, traps a hole on it, and the hybrid binds it less than that study does, and by under 0.6 eV if at all, starting from a structure from that study.", "Counting from the valence-band top, the study from r²SCAN's energies, in HSE06's gap of 5.32 eV on r²SCAN's structure, has (+1/0) at 0.37 eV. That study's energy at a charge of +1 isn't plain r²SCAN's, whose self-interaction tends to spread a carrier. The trapped hole's energy is taken from its orbital, as calculated in the same structure without that carrier. Not all of that study's levels are settled.", "These further numbers aren't settled. By HSE06's own states, at +2, +1 and 0, (+1/0) lies 0.05 eV above the valence-band top. The energy of so spread a hole depends on the cell. At its one k-point, the perfect crystal's highest filled level lies 0.08 eV below the valence-band top, and the hole gains up to 0.15 eV by exchange with itself."], "on DD-RSH-CAM": ["Our DFT code then relaxed the perfect cell and three of the defect's structures in DD-RSH-CAM, on the same lattice. The perfect cell's atoms moved by up to 0.02 Å, which gained 0.02 eV, and the defect's structures were given the same moves beforehand. The valence-band top and the gap of 6.42 eV are DD-RSH-CAM's by our DFT code for the crystal's own cell, whose atoms were relaxed likewise, but on a k-mesh and with its symmetry kept. That widened the gap by 0.10 eV. DD-RSH-CAM's share of exact exchange falls from 100% at short range to 23% at long range, which is the inverse of the crystal's electronic permittivity, and is half way between at 0.3 Å.", "The study in r²SCAN has these doubts. A hole traps itself beside it by 0.37 eV, and in the perfect crystal by 0.36 eV, so the defect hardly binds it, and the energy and levels at a charge of +1 aren't counted. The hybrid started only from its structures, so a level beside a charge of +1 isn't settled here either.", "At a charge of +2, some of the holes are in a bond between the host's own O atoms. In DD-RSH-CAM the lowest such bond that we found in the perfect crystal, calculated likewise, has its own level (+2/0) 0.89 eV above the valence-band top. The defect's state in DD-RSH-CAM lies 0.19 eV higher than it would with such holes in such bonds far away (by that bond's energy in the first supercell), so they are taken as the host's, and that method counts no charge from +2 up. Whether a charge more positive than 0 is stable isn't known.", "At each structure's end our DFT code searched for a lower electronic state, with the net spin free. The atoms were held in that search, so it can miss a state that is lower only once they have moved. For the states that count it found none more than 0.03 eV lower.", "As the Fermi level rises through the gap, the defect's charge seems to go from +2 to 0. (+2/0) isn't settled, and came out 0.78 eV above the valence-band top and 5.64 eV below the conduction-band bottom. It takes more than one electron at once, but there the charge +1 lies 0.00 eV higher, so near that a negative U isn't shown. No negative state was found to be stable in the gap.", "Counting from the valence-band top, the study from r²SCAN's energies, in HSE06's gap of 5.3 eV, has (+1/0) at 0.37 eV. That puts (+1/0) 4.95 eV below HSE06's conduction-band bottom. That study's energy at a charge of +1 isn't plain r²SCAN's, whose self-interaction tends to spread a carrier. The trapped hole's energy is taken from its orbital, as calculated in the same structure without that carrier. Not all of that study's levels are settled.", "At a charge of 0, it has 6 O at 1.95 Å, where Al had 6 O at 1.90 Å. At a charge of +2, it has 6 O at 1.82 to 2.13 Å, where Al had 6 O at 1.90 Å, and lies 0.3 Å off the site, and one O atom has moved 1.2 Å off its site, and two O have formed a bond of 1.46 Å.", "The defect's own relaxation in DD-RSH-CAM gained 0.14 eV at +2, 0.10 eV at +1 and 0.00 eV at 0. With self-interaction taken out, the study in r²SCAN traps a hole 0.37 eV from the valence-band top, at a charge of +1. Methods can differ by half an eV or more on such a carrier, even on one structure.", "The following capture's numbers are only for information, and aren't settled, since one of its two states isn't counted as stable. At a charge of +2 the defect can capture an electron from the conduction-band bottom, which frees 5.63 eV. The atoms then move, by 7.1 amu^½ Å in mass-weighted distance, and give 5.23 eV to phonons, so the emission peaks at 0.40 eV. Of that relaxation, 0.34 eV is the correction for the cell's size, mostly for the ions' polarisation beyond it. The motion and its forces are only those within the cell. Any error in DD-RSH-CAM's gap passes into these energies. So this capture's relaxation may include a step from one well to another, which one pair of parabolas doesn't describe, and no phonon energy, Huang–Rhys factor, barrier or width is given. This capture is at the level (+2/+1), 0.78 eV above the valence-band top and 5.63 eV below the conduction-band bottom. That isn't among the levels above, since the state at a charge of +1 misses being stable by 0.00 eV where it comes nearest. In that state, with one unpaired electron and 67% of the atoms' spin on one O, it has 6 O at 1.94 to 2.03 Å, where Al had 6 O at 1.90 Å.", "Much of the conduction-band bottom lies on La, whose 4f levels r²SCAN misplaces, so the defect's levels are less sure than usual.", "In our tests on oxides of Zn, Cd or main-group metals, DD-RSH-CAM's gap was usually wider than the measured one, in nine of them by 0.7 eV on average. So this gap may be too wide, and levels may lie nearer one edge or both than is given.", "This Ga has no valence electron left to give once the defect's charge is 0, so at +2 the further holes are on the host's atoms.", "Only the nearest neighbours are listed, so longer bonds may be left out."]}, "run_times": ["HSE06 single point, with a search for lower states, in our DFT code (80 atoms): 240 s on 8 vCPUs (AMD EPYC).", "HSE06 relaxation, with a search for lower states, in our DFT code, 4 runs (80 atoms): 300 to 1,066 s each on 8 vCPUs (AMD EPYC, Intel Xeon).", "HSE06 band edges of the host in our DFT code (10 atoms): 9 s on 16 vCPUs (AMD EPYC).", "HSE06 relaxation of the host's own cell in our DFT code (10 atoms): 35 s on 8 vCPUs (Intel Xeon).", "HSE06 band edges of the host in our DFT code (10 atoms): 36 s on 8 vCPUs (Intel Xeon).", "DD-RSH-CAM single point, with a search for lower states, in our DFT code, 2 runs (80 atoms): 349 to 772 s each on 8 vCPUs (AMD EPYC, Intel Xeon).", "DD-RSH-CAM relaxation, with a search for lower states, in our DFT code, 4 runs (80 atoms): 354 to 3,926 s each on 8 vCPUs (AMD EPYC, Intel Xeon).", "DD-RSH-CAM band edges of the host in our DFT code (10 atoms): 19 s on 16 vCPUs (AMD EPYC).", "DD-RSH-CAM relaxation of the host's own cell in our DFT code (10 atoms): 54 s on 8 vCPUs (Intel Xeon).", "DD-RSH-CAM band edges of the host in our DFT code (10 atoms): 38 s on 8 vCPUs (AMD EPYC).", "r²SCAN single point, with a search for lower states, in our DFT code, 3 runs (80 atoms): 42 to 115 s each on 8 vCPUs (AMD EPYC, Intel Xeon).", "r²SCAN single point of a reference in our DFT code, 2 runs (1 to 4 atoms): 3 to 4 s each on 8 vCPUs (AMD EPYC)."]}